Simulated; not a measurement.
{"formula": "Zr3Ti2Co3", "space_group": "Cmcm", "property": "orbital make-up of the electronic states", "method": {"name": "r²SCAN, with Löwdin's projections of the states", "program": "our DFT code", "known_error": "In our tests on 61 crystals, our DFT code and VASP agreed within 0.05 eV on a centre and 1 point on a share nine times in ten, but another choice of orbitals often changes a share by 10 to 60% of itself, and typically moves a centre by 0.1 eV, or by 0.3 for an early metal's d and 0.7 for a metal's p."}, "notes": ["Our DFT code projects the states on free atoms' orbitals, made orthogonal by Löwdin's method, and our own script averages over energy, so counts and shares are approximate.", "A shell's centre is the mean energy of the middle 80% of its filled states, over all its element's atoms, and its marks are the means around their 10% and 90% points. Its count includes its share of the bonds, so a formally empty shell has one too.", "Energies are from the Fermi level, and states are counted down to −12 eV, or −17 for Zr 4d and Ti 3d. A shell may have gaps between its marks, so its centre is a mean and needn't be a level. Weight in a distant band can pull a mark far out, and the centre too.", "Densities of states are of both spins, and are converged to about 5%, except beside narrow peaks and in dips. Those at the Fermi level are averaged over about 0.1 eV, so beside a steep edge they take in its tail.", "The rest of the states lies in shells that aren't named, such as most elements' outer s, or in no orbital, as between the atoms. Most metals' empty p shells aren't projected on, so their neighbours' counts and shares take in part of that weight.", "The remaining notes are on the crystal's structure and ground state.", "r²SCAN puts the magnetic metals Cr, Fe and Co too low in energy beside many of their compounds, so one that has been made can seem unstable, most of all where that element is among its competing phases.", "r²SCAN can give a metal moments that are too large, or that the real one lacks, and can choose the wrong order."], "structure": {"cell": {"a": 3.338, "b": 11.138, "c": 14.259}, "sites": [["Zr", "4c", 0, 0.157, 0.25], ["Zr", "8f", 0, 0.4539, 0.1284], ["Ti", "8f", 0, 0.2717, 0.5816], ["Co", "4c", 0, 0.8485, 0.25], ["Co", "8f", 0, 0.0985, 0.0342]], "relaxed_in": "r²SCAN", "starting_structure": "a calculated one from the Alexandria database"}, "values": {"filled_shells": {"Zr 4d": {"electrons_per_atom": 3.2, "centre_eV": -1.92, "lower_mark_eV": -3.7, "upper_mark_eV": -0.3}, "Ti 3d": {"electrons_per_atom": 2.9, "centre_eV": -1.93, "lower_mark_eV": -3.4, "upper_mark_eV": -0.4}, "Co 3d": {"electrons_per_atom": 7.9, "centre_eV": -2.17, "lower_mark_eV": -3.2, "upper_mark_eV": -1.1}}, "states_at_the_fermi_level_per_eV_per_atom": 0.91, "mean_states_per_eV_per_atom_in_ranges_from_the_fermi_level": {"−1.5 to 0 eV": 1.0, "−0.3 to 0 eV": 0.84, "0 to 0.3 eV": 0.95, "0 to 1.5 eV": 1.17}, "shares_at_the_fermi_level_percent": {"Zr 4d": 38, "Ti 3d": 24, "Co 3d": 21, "the rest": 17}, "states_at_the_fermi_level_per_eV_per_atom_of_its_element": {"Zr 4d": 0.94, "Ti 3d": 0.87, "Co 3d": 0.51}}, "ground_state": {"method": "r²SCAN", "program": "our DFT code", "energy_above_hull_meV_per_atom": 97, "magnetic_order": "antiferromagnetic"}, "notes_on_the_results": {"notes": ["Within 1.5 eV of the Fermi level the density of states, per eV and atom and averaged over about 0.1 eV, is highest (1.78) at the lower end of that range. Within 1.5 eV of the Fermi level it is lowest (0.84) at −0.25 eV."]}, "run_times": {"this_property": ["Our DFT code, r²SCAN single point with density of states (16 atoms, 363 k-points, 2,205-point k-mesh for the density of states, spin-polarised): 14 min on 16 vCPUs (Intel Xeon)."]}}